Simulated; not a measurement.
{"formula": "CeCuGe2", "space_group": "Cmcm", "property": "orbital make-up of the electronic states", "method": {"name": "r²SCAN, with Löwdin's projections of the states", "program": "our DFT code", "known_error": "In our tests on 61 crystals, our DFT code and VASP agreed within 0.05 eV on a centre and 1 point on a share nine times in ten, but another choice of orbitals often changes a share by 10 to 60% of itself, and typically moves a centre by 0.1 eV, or by 0.3 for an early metal's d and 0.7 for a metal's p."}, "notes": ["Our DFT code projects the states on free atoms' orbitals, made orthogonal by Löwdin's method, and our own script averages over energy, so counts and shares are approximate.", "A shell's centre is the mean energy of the middle 80% of its filled states, over all its element's atoms, and its marks are the means around their 10% and 90% points. Its count includes its share of the bonds, so a formally empty shell has one too.", "Energies are from the Fermi level, and states are counted down to −12 eV, or −17 for Ce 5d, Ge 4s and Ge 4p. A shell may have gaps between its marks, so its centre is a mean and needn't be a level. Weight in a distant band can pull a mark far out, and the centre too.", "Densities of states are of both spins, and are converged to about 5%, except beside narrow peaks and in dips. Those at the Fermi level are averaged over about 0.1 eV, so beside a steep edge they take in its tail.", "The rest of the states lies in shells that aren't named, such as most elements' outer s, or in no orbital, as between the atoms. Most metals' empty p shells aren't projected on, so their neighbours' counts and shares take in part of that weight.", "The d shell of Ce is wide enough to take in part of the neighbours' states, so its weight in the filled states and at the Fermi level can be too high.", "These states are calculated without spin–orbit coupling, which would split Ce 4f.", "The remaining notes are on the crystal's structure and ground state.", "r²SCAN leaves the 4f electron of trivalent Ce at the Fermi level, which can make an insulator a metal. A partly filled 4f shell has several states in r²SCAN, and a calculation can end in one that is up to 0.1 eV per atom above the lowest.", "r²SCAN can give a metal moments that are too large, or that the real one lacks, and can choose the wrong order."], "caution": "The crystal's structure or ground state is in some doubt; see the notes after the results.", "values": {"filled_shells": {"Ce 5d": {"electrons_per_atom": 2.2, "centre_eV": -2.83, "lower_mark_eV": -8.6, "upper_mark_eV": -0.6}, "Ce 4f": {"electrons_per_atom": 1.2, "centre_eV": -0.45, "lower_mark_eV": -1.8, "upper_mark_eV": -0.2}, "Cu 3d": {"electrons_per_atom": 9.7, "centre_eV": -3.86, "lower_mark_eV": -4.7, "upper_mark_eV": -2.7}, "Ge 4s": {"electrons_per_atom": 1.4, "centre_eV": -8.92, "lower_mark_eV": -11.1, "upper_mark_eV": -3.5}, "Ge 4p": {"electrons_per_atom": 2.9, "centre_eV": -3.27, "lower_mark_eV": -7.1, "upper_mark_eV": -1.0}}, "states_at_the_fermi_level_per_eV_per_atom": 0.42, "mean_states_per_eV_per_atom_in_ranges_from_the_fermi_level": {"−1.5 to 0 eV": 0.54, "−0.3 to 0 eV": 0.63, "0 to 0.3 eV": 0.45, "0 to 1.5 eV": 1.69}, "shares_at_the_fermi_level_percent": {"Ce 4f": 36, "Ge 4p": 29, "Ce 5d": 19, "Cu 3d": 6, "Ge 4s": 5, "the rest": 4}, "states_at_the_fermi_level_per_eV_per_atom_of_its_element": {"Ce 5d": 0.32, "Ce 4f": 0.6, "Cu 3d": 0.099, "Ge 4s": 0.046, "Ge 4p": 0.25}}, "structure": {"cell": {"a": 4.356, "b": 16.944, "c": 4.245}, "sites": [["Ce", "4c", 0, 0.1065, 0.25], ["Cu", "4c", 0, 0.3215, 0.25], ["Ge", "4c", 0, 0.4611, 0.25], ["Ge", "4c", 0, 0.7512, 0.25]], "relaxed_in": "r²SCAN", "starting_structure": "a calculated one from the Materials Project"}, "ground_state": {"method": "r²SCAN", "program": "our DFT code", "energy_above_hull_meV_per_atom": 0, "magnetic_order": "ferromagnetic", "kind_of_order_is_decided_in_this_method": false}, "notes_on_the_results": {"notes": ["Within 1.5 eV of the Fermi level the density of states, per eV and atom and averaged over about 0.1 eV, is highest (4.27) at +1.45 eV. Within 1.5 eV of the Fermi level it is lowest (0.40) at +0.05 eV.", "The remaining notes are on the crystal's structure and ground state.", "One compound that might be among its lowest competing phases, Ce₂CuGe₆ (structure by analogy, space group Cmce, with 36 atoms in its primitive cell), went uncalculated, so the energy above the hull may be too low.", "The magnetic order is undecided, since the lowest states are too close to rank with confidence.", "The magnetic order is in doubt, since the runs that ranked the orders may have filled the orbitals differently."]}, "run_times": {"this_property": ["Our DFT code, r²SCAN single point with density of states (8 atoms, 9×9×9 k-mesh, 16×16×16 k-mesh for the density of states, spin-polarised): 72 s on 16 vCPUs (AMD EPYC)."]}}